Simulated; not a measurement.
{"formula": "Mg2PdPt3Si4", "space_group": "P-4m2", "property": "Bader charges", "method": {"name": "r²SCAN, with Bader's analysis of the density", "program": "our DFT code", "known_error": "In our tests on over 100 crystals, our DFT code's and VASP's mean charges of an element differed by 0.01 e in the median, and by about 0.3 e at most, in perchlorates, where our DFT code's match a calculation with all the electrons."}, "notes": ["Sites are numbered by element in the order of the structure's list, and are given only where an element's atoms differ by 0.05 e or more.", "A Bader charge is not an oxidation state: in a salt it's usually smaller, and in an alloy it also counts how the atoms share the space.", "Our own script averages the atoms' charges, and gives any maximum of the density on a bond between two like atoms of a non-metal or metalloid to those atoms.", "Electrons between the atoms, as in an electride, count as an atom's unless the density has a maximum there.", "The values leave out spin–orbit coupling."], "structure": {"cell": {"a": 3.914, "c": 10.57}, "sites": [["Mg", "2g", 0, 0.5, 0.2424], ["Pd", "1a", 0, 0, 0], ["Pt", "1b", 0.5, 0.5, 0], ["Pt", "2g", 0, 0.5, 0.6374], ["Si", "1c", 0.5, 0.5, 0.5], ["Si", "1d", 0, 0, 0.5], ["Si", "2g", 0, 0.5, 0.8604]], "relaxed_in": "r²SCAN", "starting_structure": "a calculated one from the Alexandria database"}, "values": {"mean_charges_e": {"Mg": 1.66, "Pd": -0.66, "Pt": -2.1, "Si": 0.91}, "charges_of_unlike_sites_e": {"Pt1": -1.43, "Pt2": -2.43, "Si1": 1.18, "Si2": 1.19, "Si3": 0.63}, "mean_basin_volumes_Å3": {"Mg": 6.4, "Pd": 18.2, "Pt": 26.8, "Si": 12.6}}, "ground_state": {"method": "r²SCAN", "program": "our DFT code", "energy_above_hull_meV_per_atom": 100, "magnetic_order": "none"}, "run_times": {"this_property": ["Our DFT code, r²SCAN single point with Bader charges (10 atoms, 588 k-points): 37 s on 4 vCPUs (Intel Xeon)."]}}